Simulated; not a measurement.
{"formula": "LaCo2Si2", "space_group": "I4/mmm", "property": "plasma frequency and Fermi velocity", "method": {"name": "r²SCAN", "program": "The DFT code and BoltzTraP2 26.3.1", "known_error": "In our tests on 28 metals, its plasma frequencies missed the measured ones by 13% in the median and were mostly too high, most of all in the magnets Fe and FeSn, at 1.7 and 2.6 times the measured."}, "notes": ["BoltzTraP2 interpolated the bands from 236 irreducible k-points. The sums over the Fermi surface are at 300 K, without spin–orbit coupling, averaged over magnetic domains. The plasma frequency is Drude's, unscreened. All electrons are taken to have one mean free path λ, which isn't calculated. Correlations that make electrons heavier are left out.", "These are the figures of the magnetic order that is given, and can change much with that order.", "The remaining notes are on the crystal's structure and ground state.", "r²SCAN can give a metal moments that are too large, or that the real one lacks, and can choose the wrong order."], "caution": "The crystal's structure or ground state is in some doubt; see the notes after the results.", "values": {"plasma_frequency_eV": 3.5, "rms_fermi_velocity_1e5_m_per_s": 3.59, "resistivity_times_mean_free_path_1e-16_ohm_m2": 15.7, "lowest_plasma_frequency_eV": 3.2, "highest_plasma_frequency_eV": 4.04, "resistivity_times_mean_free_path_along_best_axis_1e-16_ohm_m2": 12.3, "resistivity_times_mean_free_path_along_worst_axis_1e-16_ohm_m2": 18.3}, "structure": {"cell": {"a": 4.012, "c": 10.074}, "sites": [["La", "2a", 0, 0, 0], ["Co", "4d", 0, 0.5, 0.25], ["Si", "4e", 0, 0, 0.3579]], "relaxed_in": "r²SCAN", "starting_structure": "a calculated one from the Materials Project"}, "ground_state": {"method": "r²SCAN", "program": "dft", "energy_above_hull_meV_per_atom": 0, "magnetic_order": "antiferromagnetic"}, "notes_on_the_results": {"notes": ["The plasma frequency is 3.20 eV in the ab plane and 4.04 along c, with a root mean square of 3.50.", "The resistivity times λ is 18.3 × 10⁻¹⁶ Ω m² in the ab plane and 12.3 along c, with a harmonic mean of 15.7.", "The remaining notes are on the crystal's structure and ground state.", "In its magnetic order, a distortion strains the crystal by up to 1.2%, which is averaged out in the structure that is given."]}, "run_times": {"this_property": ["r²SCAN single point with band energies, 3 runs (10 atoms, 560 k-points, spin-polarised): from 29 s (bands at 320 k-points) to 66 s (bands at 236 k-points) on 16 vCPUs (AMD EPYC), summing to 2.4 min.", "BoltzTraP2, band interpolation and Boltzmann transport, 2 runs (10 atoms, 12 bands): 6 s (236 irreducible k-points) and 7 s (84 irreducible k-points) on 4 vCPUs (Intel Xeon).", "Together these used 39 vCPU-minutes."]}}